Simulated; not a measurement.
{"formula": "Ta3W", "space_group": "P4/mmm", "property": "surface energy and work function", "of": {"face": "(1 1 0)", "terminations": ["half a plane of TaW, with 2 Ta at 1.63 Å beneath it as cut", "half a plane of TaW, with 2 Ta at 1.63 Å beneath it as cut"]}, "method": {"name": "r²SCAN on a slab", "program": "dft", "known_error": "In our r²SCAN tests, work functions were 0.2 eV too low on average and up to 0.7 (37 faces of 16 crystals), and five elements' mean surface energies within 21% of measurement; compounds' are untested."}, "notes": ["The surface stress is rough: in our test on one face of a metal, it went from 0.8 to 1.9 N/m with the mesh and the thickness.", "The cut leaves half of one plane on each side, and a face that ends in a whole plane can have very different values.", "The cut breaks 32.8 Ta–W (2.83 to 3.26 Å) and 28.2 Ta–Ta (2.83 to 3.26 Å) bonds per nm², for the two new faces together.", "The slab's two sides end in the same planes, but their atoms may lie differently, so its energy and stress are their means, and any pair of numbers has one for each.", "The slab is bare and stoichiometric. A learned potential (PET-OMat) chose its cut and starting positions, from which r²SCAN relaxed it, with its middle held. A reconstruction may have been missed, and no other thickness was tried.", "The values leave out spin–orbit coupling."], "caution": "The crystal's structure or ground state is in some doubt; see the notes after the results.", "values": {"mean_surface_energy_J_per_m2": 3.2, "work_function_eV": [3.97, 3.97], "mean_tensile_surface_stress_averaged_over_directions_N_per_m": 2.6, "outer_atoms_move_out_from_slab_middle_A": [{"Ta": -0.07, "W": -0.23}, {"Ta": -0.07, "W": -0.22}]}, "structure": {"cell": {"a": 4.615, "c": 3.265}, "sites": [["Ta", "1a", 0, 0, 0], ["Ta", "2e", 0, 0.5, 0.5], ["W", "1c", 0.5, 0.5, 0]], "relaxed_in": "r²SCAN", "starting_structure": "a calculated one from the Alexandria database", "slab": {"atoms": 40, "thickness_A": 16.3, "surface_cell": {"a": 3.27, "b": 13.05, "gamma": 90.0}}}, "ground_state": {"method": "r²SCAN", "program": "dft", "energy_above_hull_meV_per_atom": 28, "magnetic_order": "none"}, "notes_on_the_results": {"notes": ["Another cut of this face gives 3.12 J/m², as the mean of its two sides.", "The remaining notes are on the crystal's structure and ground state.", "The crystal lies 28 meV per atom above another structure of this formula, one from Alexandria in space group Immm."]}, "run_times": {"this_property": ["The learned potential PET-OMat, first guess at the structure, which DFT may not use (4 atoms): 9 s on 4 vCPUs (AMD EPYC).", "The learned potential PET-OMat, screening and relaxations of candidate slabs, 4 runs (at most 112 atoms): from 22 s (1 face) to 1.9 min (13 faces) on 16 vCPUs, summing to 3.4 min.", "r²SCAN relaxation in a fixed cell, 4 runs (cell with vacuum): from 17 s (12 atoms, 96 k-points, 4 steps) to 1.7 min (40 atoms, 36 k-points, 6 steps) on 16 vCPUs (AMD EPYC), summing to 3.0 min.", "r²SCAN single point, 4 runs: from 11 s (4 atoms, 2,880 k-points) to 62 s (12 atoms, 204 k-points, cell with vacuum) on 4 vCPUs (AMD EPYC), summing to 2.2 min.", "r²SCAN single point, 4 runs: from 11 s (8 atoms, 1,700 k-points) to 85 s (40 atoms, 85 k-points, cell with vacuum) on 16 vCPUs (AMD EPYC), summing to 2.6 min.", "Together these used 2.6 vCPU-hours.", "These runs were for 4 cuts of its faces together."]}}